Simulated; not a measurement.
{"formula": "CaCu3Al2", "space_group": "P6/mmm", "property": "relaxed structure and formation energy", "method": {"name": "r²SCAN", "program": "dft", "known_error": "On alloys and other crystals with few anions or none in our tests, it missed measured formation enthalpies by 0.05 eV per atom and volumes by 1.5% on average. Its competing phases and elements may have used one too. Put on one zero, their energies agreed within 0.13 meV per atom in nine of ten, but about one magnetic run in fifty ended in another state."}, "notes": ["A learned potential took the relaxation's first steps, and DFT finished it. No distortion of lower symmetry was looked for, except any that an order of spins or orbitals brings, so the crystal may be unstable against one.", "The hull is built from a list of measured and predicted phases of these elements, in the same method. Most of those were relaxed by a learned potential and then loosely by DFT, which in a few left the potential's cell as it was.", "In our tests the cohesive energies of 22 transition metals missed by 0.4 eV per atom on average, and a compound carries its elements' errors in proportion.", "The states at the Fermi level are averaged over about 0.1 eV.", "The formation energy is relative to fcc Ca, fcc Cu and fcc Al."], "values": {"formation_energy_eV_per_atom": -0.287, "energy_above_hull_meV_per_atom": 24, "cohesive_energy_eV_per_atom": 3.78, "band_gap_eV": 0.0, "states_at_fermi_level_per_eV_per_atom": 0.35, "unenhanced_sommerfeld_coefficient_mJ_per_K2_per_mol_of_atoms": 0.82, "density_g_per_cm3": 4.91, "volume_Å3_per_atom": 16.06, "magnetic_order": "none", "dimensions_of_bonding": 3, "is_polar": false, "nearest_neighbours_Å": {"Cu–Al": 2.51, "Ca–Al": 3.05}, "neighbours": {"Ca": "6 Al at 3.05 Å and 12 Cu at 3.31 Å", "Cu": "4 Al at 2.51 Å, 4 Cu at 2.64 Å and 4 Ca at 3.31 Å [icosahedron]", "Al": "6 Cu at 2.51 Å, 3 Ca at 3.05 Å and 3 Al at 3.05 Å"}, "shortest_distances_of_other_pairs_Å": {"Ca–Ca": 3.99}, "lowest_mixture_of_other_formulas": [{"formula": "CaCu2Al", "space_group": "P6_3/mmc", "share_of_atoms": 0.5, "formation_energy_eV_per_atom": -0.279, "structure_is_from": "Alexandria"}, {"formula": "CaCu6Al5", "space_group": "Fddd", "share_of_atoms": 0.5, "formation_energy_eV_per_atom": -0.342, "structure_is_by_analogy": true}], "energy_above_that_mixture_meV_per_atom": 24}, "structure": {"cell": {"a": 5.279, "c": 3.992}, "sites": [["Ca", "1a", 0, 0, 0], ["Cu", "3g", 0.5, 0, 0.5], ["Al", "2c", "1/3", "2/3", 0]], "relaxed_in": "r²SCAN", "before_relaxation": {"source": "a calculated one from the Open Quantum Materials Database", "space_group": "P6/mmm", "cell": {"a": 5.267, "c": 4.046}, "sites": [["Ca", "1a", 0, 0, 0], ["Cu", "3g", 0.5, 0, 0.5], ["Al", "2c", "1/3", "2/3", 0]]}}, "notes_on_the_results": {"notes": ["Another structure of this formula, one built by analogy with a form of CeCu₃Al₂, in space group Cmmm, lies 11 meV per atom below the crystal. That structure has a formation energy of −0.298 eV per atom and 16.0 Å³ per atom, and is listed with 6 atoms in its primitive cell. On its own mesh of k-points, that structure's gap is zero in r²SCAN.", "The relaxed crystal is itself among the listed phases, one from OQMD.", "No lower state came from starting with parallel spins."]}, "run_times": {"relaxation_and_ground_state": ["The learned potential PET-MAD, first guess at the structure, which DFT may not use (6 atoms): 14 s on 4 vCPUs (AMD EPYC).", "r²SCAN single point, 5 runs (6 atoms): from 3 s (441 k-points, light settings) to 8 s (441 k-points, spin-polarised, light settings) on 4 vCPUs, summing to 29 s.", "r²SCAN relaxation (6 atoms, 490 k-points, 5 steps): 8 s on 4 vCPUs (Intel Xeon 6975P-C).", "r²SCAN single point with band energies (6 atoms, 640 k-points, bands at 202 k-points): 10 s on 4 vCPUs (Intel Xeon 6975P-C).", "Together these used 4.1 vCPU-minutes."]}}